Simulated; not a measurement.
{"formula": "Ca2AgGa6Sn", "space_group": "P-4m2", "property": "Mössbauer parameters", "of": {"nucleus": "119Sn"}, "method": {"name": "r²SCAN", "program": "dft", "known_error": "In our tests its isomer shifts missed 27 measured ones by 0.12 mm/s on average, and its splittings were typically a quarter off, and too large for tin(II)."}, "notes": ["The parameters are for atoms at rest. Velocities are for the γ ray of 23.87 keV. The splitting has the sign of eQVzz, for the excited level's tabulated quadrupole moment Q of −132 mb (Stone, IAEA, INDC(NDS)-0833, 2021).", "The isomer shift is against CaSnO₃ or SnO₂, from the density at the nucleus by a straight line that is fitted to the measured shifts of 27 sites. How well it ranks similar crystals hasn't been tested.", "Spin–orbit coupling is left out, which can move the gradients at and beside Sn. In our tests it moved some heavy elements' by next to nothing, and Bi's in Bi₂Se₃ by over half.", "The remaining notes are on the crystal's structure and ground state.", "r²SCAN puts grey tin, the reference for Sn, about 0.1 eV per atom too far below white tin, the metal (against the real difference in Mehl et al., arXiv:2010.07168). So a metal's formation energy can be about 0.1 eV too high for each Sn atom, as our fit to measured intermetallics also finds, with a wide scatter. That changes its energy above the hull only where elemental Sn is a competing phase."], "values": {"sites": {"Sn": {"isomer_shift_mm_per_s": 1.85, "quadrupole_splitting_mm_per_s": 0.63, "Vzz_1e21_V_per_m2": -7.63, "asymmetry": 0, "Vzz_axis": "along c"}}}, "structure": {"cell": {"a": 4.355, "c": 10.964}, "sites": [["Ca", "2g", 0, 0.5, 0.2618], ["Ag", "1a", 0, 0, 0], ["Ga", "1c", 0.5, 0.5, 0.5], ["Ga", "1d", 0, 0, 0.5], ["Ga", "2g", 0, 0.5, 0.6291], ["Ga", "2g", 0, 0.5, 0.8513], ["Sn", "1b", 0.5, 0.5, 0]], "relaxed_in": "r²SCAN", "starting_structure": "a calculated one, made by putting other elements into a structure from the Materials Project or the Crystallography Open Database and relaxing it with the learned potential PET-OMat"}, "ground_state": {"method": "r²SCAN", "program": "dft", "energy_above_hull_meV_per_atom": 28, "magnetic_order": "none"}, "notes_on_the_results": {"notes": ["By Löwdin's projections, Sn's valence shell holds 1.23 s and 2.76 p electrons, of which the p orbital along the axis of Vzz holds 0.95 electrons, and the two across it 0.90 each on average. These counts move charge from anions to cations, so they compare only between sites with like neighbours, and to about 0.03 electron. In our tests an imbalance of under 0.2 electron followed the gradient poorly. In a few test crystals an s electron was worth about +3.6 mm/s of shift, and a p electron −0.4."]}, "run_times": {"this_property": ["r²SCAN single point with electric field gradients, 2 runs (10 atoms): 15 s (968 k-points) and 31 s (1,960 k-points) on 16 vCPUs (AMD EPYC).", "r²SCAN single point (10 atoms, 432 k-points): 39 s on 4 vCPUs (AMD EPYC).", "Together these used 15 vCPU-minutes."]}}